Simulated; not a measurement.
{"formula": "MgFe2O4", "space_group": "Imma", "property": "relaxed structure and ground state", "method": {"name": "PBEsol", "program": "VASP 6.6.1", "in_general": "The crystal is relaxed with density functional theory in VASP, a plane-wave PAW code, using PBEsol, a GGA functional, with spin. DFT starts from a learned potential's guess (PET-MAD or PET-OMat) where that lies near the starting structure, and from the starting structure too where the guess goes far. A few collinear magnetic orders are tried wherever a moment survives, and the relaxation keeps the starting symmetry unless such an order lowers it. All this is at 0 K, for perfectly ordered crystals, without zero-point energy, spin–orbit coupling, a Hubbard U or long-range dispersion forces. VASP gives the energies, forces and stresses, and our own optimiser moves the atoms and the cell, with the stress corrected for the finite cutoff.", "caveats": ["The ground state's runs didn't search the filling of the open d or f shell, so a state of lower energy, perhaps with a gap, may have been missed.", "The real crystal is a cubic spinel that is mostly inverse, with Mg and Fe mixed on the octahedral sites. This is an ordered model of the wholly inverse one, in Imma, whose a and b axes lie at 45° to the cube's."]}, "values": {"volume_Å3_per_atom": 10.14, "density_g_per_cm3": 4.68, "formation_energy_eV_per_atom": -1.73, "band_gap_eV": 0.0, "magnetic_order": "ferrimagnetic", "net_spin_moment_μB_per_formula_unit": 0.25, "largest_atomic_spin_moment_μB": 3.22}, "structure": {"cell": {"a": 5.817, "b": 5.953, "c": 8.2}, "sites": [["Mg", "4a", 0, 0, 0], ["Fe", "4c", 0.25, 0.25, 0.25], ["Fe", "4e", 0, 0.25, 0.622], ["O", "8h", 0, 0.0111, 0.2524], ["O", "8i", 0.242, 0.25, 0.0163]], "relaxed_in": "PBEsol", "starting_structure": "a guess, made by putting its elements into the structure of NiFe2O4 from the Materials Project", "before_relaxation": {"space_group": "Imma", "cell": {"a": 5.936, "b": 5.939, "c": 8.341}, "sites": [["Mg", "4a", 0, 0, 0], ["Fe", "4c", 0.25, 0.25, 0.25], ["Fe", "4e", 0, 0.25, 0.6225], ["O", "8h", 0, 0.0135, 0.2477], ["O", "8i", 0.2404, 0.25, 0.0084]]}}, "notes_on_the_results": {"notes": ["Relaxed MgFe₂O₄: space group Imma, 14 atoms in the primitive cell, 10.14 Å³ per atom, 4.68 g/cm³", "Neighbours: Mg has 6 O (4 at 2.05 and 2 at 2.07 Å) [MgO₆ octahedron, angles 85 to 95°]. Fe1 has 6 O (2 at 1.92 and 4 at 2.03 Å) [FeO₆ octahedron]. Fe2 has 4 O (2 at 1.86 and 2 at 1.88 Å) [FeO₄ tetrahedron, angles 106 to 113°]. O1 has 3 Fe (1 at 1.86 and 2 at 2.03 Å) and 1 Mg at 2.07 Å. O2 has 2 Fe at 1.88 and 1.92 Å and 2 Mg at 2.05 Å. The shortest Fe–Fe distance is 2.91 Å, Mg–Fe 2.92 Å and Mg–Mg 2.98 Å.", "Formation energy: −1.730 eV per atom, from hcp Mg (space group P6_3/mmc), hcp Fe (space group P6_3/mmc, antiferromagnetic in PBEsol, unlike the real metal; PBEsol puts this form 36 meV per atom lower than bcc Fe) and O₂ molecules.", "Magnetism: ferrimagnetic, with a net moment of 0.25 μB per formula unit (μ₀M = 0.041 T). Spins are parallel out to 2.91 Å, and opposed in all of the Fe1–Fe2 pairs at 3.38 Å and in all at 3.47 Å. The moments within atomic spheres, whose radii are about 0.4 of each atom's shortest bond and so grow with it, are Fe1 −3.21, Fe2 3.22, O2 0.05 μB.", "This is the lowest state found from 26 collinear starts. On one structure close to the final one, rougher runs with fewer k-points give the states these energies in meV per Fe, by the share of pairs that are opposed: this order (none of Fe1–Fe1 at 2.91 Å, all of Fe1–Fe2 at 3.38 Å, all at 3.47 Å and none of Fe2–Fe2 at 3.59 Å), −294; none of Fe1–Fe1 at 2.91 Å, none of Fe1–Fe2 at 3.38 Å, all at 3.47 Å and half of Fe2–Fe2 at 3.59 Å, −119; all of Fe1–Fe1 at 2.91 Å, half of Fe1–Fe2 at 3.38 Å, half at 3.47 Å and half of Fe2–Fe2 at 3.59 Å, −82; parallel (1.4 to 3.3 μB on Fe), 0. With each relaxed and with the full k-points, this state lies 165 meV per Fe below the state whose large Fe spins are parallel. The list leaves out further states, from −79 up.", "Band gap (PBEsol): none, as the valence and conduction bands overlap, by at least 0.59 eV. The density of states at the Fermi level, averaged over about 0.1 eV, is 0.26 per eV per atom. Its spin polarisation is 13%, in favour of the minority spin. It isn't a half-metal: the minority spin has a gap of 0.47 eV, but the Fermi level lies 0.28 eV below it."]}, "run_times": {"this_calculation": ["The learned potential PET-OMat, first guess at the structure, which DFT may not use (14 atoms): 10 s on 4 vCPUs (AMD EPYC).", "VASP, PBEsol single point, 20 runs (14 atoms): from 53 s (5×5×5 k-mesh, light settings) to 13 min (5×5×5 k-mesh, spin-polarised, light settings) on 16 vCPUs, summing to 67 min.", "VASP, PBEsol single point, 13 runs (28 atoms, spin-polarised, light settings): from 3.3 min (64 k-points) to 15 min (54 k-points) on 32 vCPUs, summing to 80 min.", "The learned potential PET-OMat, finite-difference Hessian to precondition DFT's relaxation, 6 runs: from 8 s to 12 s (both of those: 14 atoms) on 4 vCPUs (AMD EPYC), summing to 59 s.", "VASP, PBEsol relaxation, 5 runs (14 atoms, spin-polarised): from 11 min (7×7×7 k-mesh, 3 steps) to 16 min (5×5×5 k-mesh, 8 steps) on 16 vCPUs, summing to 66 min.", "VASP, PBEsol relaxation (28 atoms, 72 k-points, spin-polarised, 9 steps): 79 min on 32 vCPUs (AMD EPYC).", "VASP, PBEsol single point with band energies (14 atoms, 7×7×7 k-mesh, bands at 599 k-points, spin-polarised): 38 min on 16 vCPUs (AMD EPYC).", "Together these used 131 vCPU-hours."]}}